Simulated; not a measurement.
{"material": "amorphous Dy₀.₉Si₀.₁O₁.₅₅ on GaN", "family": "amorphous insulators on GaN and silicon carbide", "design": {"channel": "GaN", "host": "Dy", "guest": "Si", "share": 0.1, "nitrogen": 0}, "what": "one periodic stack of amorphous Dy₀.₉Si₀.₁O₁.₅₅ and GaN(0001), with two interfaces", "formula": "Dy36Ga120H18N120O71Si4", "method": "Quenched from the melt with the learned potential PET-MAD, and partly relaxed in r²SCAN (our DFT code) with the channel's inner planes held. The barriers use this stack's line-up, HSE06 edges for the channel, and dielectric-dependent PBE0 edges for the vibrating glass. The channel is two mirrored halves, whose backs are capped with hydrogen and face each other across a gap.", "check_against_measurements": {"summary": "Barriers for holes were compared with 18 photoemission values from three groups, mostly of simple oxides on GaN. A change of insulator within one group's values was 0.63 eV off, against 1.03 eV for predicting no change, but among the metal oxides alone it was hardly better than predicting no change. Barriers for electrons failed the same check (1.6 eV off, no better than no change), and oxynitrides, the interface's own dipole and the other properties are unchecked.", "properties": {"barrier for holes": {"bar": "missed, with an error in a change of 0.63 eV, where 0.5 was allowed and predicting no change gives 1.03", "least_change_taken_as_resolved": "0.65 eV"}}, "failed": {"barrier for electrons": "an error in a change of 1.63 eV, against a bar of 0.50 and 1.60 for predicting no change"}}, "known_limit": "Against 12 measured cases on GaN and SiC, ten of this method's conduction edges were within about 0.8 eV, as often high as low. MgO's was about 3 eV too low, and that of an oxide of Al and Ti 1.5 eV too high. So a change in the barrier for electrons between insulators was no better than predicting none. Where our DFT code holds a lanthanide's 4f shell in the core, it uses pslibrary's PAW files with an added f projector. That projector was set by agreement with VASP, so a repeat in VASP isn't wholly independent.", "caveats": ["The learned potential treated Dy as Y. DFT has Dy with its 4f shell in the core, so the edges leave out any 4f levels.", "By our own rule, a cell is partly crystallised if its cations' strongest Bragg peak is over half a perfect crystal's. Glassy ones have 0.15 to 0.4 of it, and some lie between.", "The hybrid's gaps of these glasses can miss those of real films by about 2 eV either way. Silica's is 9.9 eV against a measured 8.9 (Afanas'ev and Stesmans, 2000), and MgO's barriers on GaN are 2.3 eV for holes and 0.1 for electrons, against a measured 1.2 and 2.8 (Supardan and colleagues, 2019)."], "quench_ps": 13.8, "partly_crystallised": false, "strongest_bragg_peak_of_the_cations": 0.333, "barriers_ev": {"electrons": 1.3, "holes": 1.172}, "r2scan_gap_at_one_k_point_ev": 2.396, "largest_force_left_ev_angstrom": 0.062, "structure_from_learned_potential": {"lattice_angstrom": [[9.567, 5.524, 0.0], [-9.567, 5.524, 0.0], [0.0, 0.0, 45.575]], "sites_fractional": [["Ga", 0.0109, 0.5041, 0.6143], ["Ga", 0.1646, 0.8337, 0.617], ["Ga", 0.9915, 0.9896, 0.6163], ["Ga", 0.1613, 0.327, 0.6146], ["Ga", 0.3338, 0.6689, 0.6063], ["Ga", 0.3267, 0.1613, 0.617], ["Ga", 0.4952, 0.4984, 0.6167], ["Ga", 0.6669, 0.8349, 0.6168], ["Ga", 0.5003, 0.0024, 0.6168], ["Ga", 0.666, 0.332, 0.6175], ["Ga", 0.8281, 0.6613, 0.6179], ["Ga", 0.836, 0.1766, 0.6169], ["N", 0.1695, 0.6728, 0.5997], ["N", 0.3324, 0.9989, 0.6021], ["N", 0.161, 0.1595, 0.6016], ["N", 0.3299, 0.4982, 0.6012], ["N", 0.5018, 0.8359, 0.6012], ["N", 0.4971, 0.3316, 0.6031], ["N", 0.6634, 0.6656, 0.6026], ["N", 0.8309, 0.0038, 0.6027], ["N", 0.6657, 0.1677, 0.6019], ["N", 0.8359, 0.4982, 0.603], ["N", 0.9949, 0.8258, 0.6017], ["N", 0.0009, 0.3343, 0.6003], ["Ga", 0.1649, 0.6678, 0.5571], ["Ga", 0.3332, 0.9999, 0.5593], ["Ga", 0.1659, 0.1647, 0.559], ["Ga", 0.3332, 0.4977, 0.5576], ["Ga", 0.503, 0.8365, 0.5578], ["Ga", 0.4998, 0.3324, 0.5596], ["Ga", 0.6669, 0.6667, 0.5594], ["Ga", 0.8337, 0.0013, 0.5595], ["Ga", 0.667, 0.1674, 0.5592], ["Ga", 0.833, 0.4998, 0.5596], ["Ga", 0.9991, 0.8321, 0.5592], ["Ga", 0.9995, 0.3327, 0.5582], ["N", 0.0, 0.5, 0.5446], ["N", 0.1667, 0.8333, 0.5446], ["N", 0.0, 0.0, 0.5446], ["N", 0.1667, 0.3333, 0.5446], ["N", 0.3333, 0.6667, 0.5446], ["N", 0.3333, 0.1667, 0.5446], ["N", 0.5, 0.5, 0.5446], ["N", 0.6667, 0.8333, 0.5446], ["N", 0.5, 0.0, 0.5446], ["N", 0.6667, 0.3333, 0.5446], ["N", 0.8333, 0.6667, 0.5446], ["N", 0.8333, 0.1667, 0.5446], ["Ga", 0.0, 0.5, 0.5017], ["Ga", 0.1667, 0.8333, 0.5017], ["Ga", 0.0, 0.0, 0.5017], ["Ga", 0.1667, 0.3333, 0.5017], ["Ga", 0.3333, 0.6667, 0.5017], ["Ga", 0.3333, 0.1667, 0.5017], ["Ga", 0.5, 0.5, 0.5017], ["Ga", 0.6667, 0.8333, 0.5017], ["Ga", 0.5, 0.0, 0.5017], ["Ga", 0.6667, 0.3333, 0.5017], ["Ga", 0.8333, 0.6667, 0.5017], ["Ga", 0.8333, 0.1667, 0.5017], ["N", 0.1667, 0.6667, 0.4876], ["N", 0.3333, 1.0, 0.4876], ["N", 0.1667, 0.1667, 0.4876], ["N", 0.3333, 0.5, 0.4876], ["N", 0.5, 0.8333, 0.4876], ["N", 0.5, 0.3333, 0.4876], ["N", 0.6667, 0.6667, 0.4876], ["N", 0.8333, 1.0, 0.4876], ["N", 0.6667, 0.1667, 0.4876], ["N", 0.8333, 0.5, 0.4876], ["N", 0.0, 0.8333, 0.4876], ["N", 1.0, 0.3333, 0.4876], ["Ga", 0.1667, 0.6667, 0.4447], ["Ga", 0.3333, 1.0, 0.4447], ["Ga", 0.1667, 0.1667, 0.4447], ["Ga", 0.3333, 0.5, 0.4447], ["Ga", 0.5, 0.8333, 0.4447], ["Ga", 0.5, 0.3333, 0.4447], ["Ga", 0.6667, 0.6667, 0.4447], ["Ga", 0.8333, 1.0, 0.4447], ["Ga", 0.6667, 0.1667, 0.4447], ["Ga", 0.8333, 0.5, 0.4447], ["Ga", 0.0, 0.8333, 0.4447], ["Ga", 1.0, 0.3333, 0.4447], ["N", 0.0, 0.5, 0.4306], ["N", 0.1667, 0.8333, 0.4306], ["N", 0.0, 0.0, 0.4306], ["N", 0.1667, 0.3333, 0.4306], ["N", 0.3333, 0.6667, 0.4306], ["N", 0.3333, 0.1667, 0.4306], ["N", 0.5, 0.5, 0.4306], ["N", 0.6667, 0.8333, 0.4306], ["N", 0.5, 0.0, 0.4306], ["N", 0.6667, 0.3333, 0.4306], ["N", 0.8333, 0.6667, 0.4306], ["N", 0.8333, 0.1667, 0.4306], ["Ga", 0.0, 0.5, 0.3877], ["Ga", 0.1667, 0.8333, 0.3877], ["Ga", 0.0, 0.0, 0.3877], ["Ga", 0.1667, 0.3333, 0.3877], ["Ga", 0.3333, 0.6667, 0.3877], ["Ga", 0.3333, 0.1667, 0.3877], ["Ga", 0.5, 0.5, 0.3877], ["Ga", 0.6667, 0.8333, 0.3877], ["Ga", 0.5, 0.0, 0.3877], ["Ga", 0.6667, 0.3333, 0.3877], ["Ga", 0.8333, 0.6667, 0.3877], ["Ga", 0.8333, 0.1667, 0.3877], ["N", 0.1667, 0.6667, 0.3736], ["N", 0.3333, 1.0, 0.3736], ["N", 0.1667, 0.1667, 0.3736], ["N", 0.3333, 0.5, 0.3736], ["N", 0.5, 0.8333, 0.3736], ["N", 0.5, 0.3333, 0.3736], ["N", 0.6667, 0.6667, 0.3736], ["N", 0.8333, 1.0, 0.3736], ["N", 0.6667, 0.1667, 0.3736], ["N", 0.8333, 0.5, 0.3736], ["N", 0.0, 0.8333, 0.3736], ["N", 1.0, 0.3333, 0.3736], ["H", 0.3333, 1.0, 0.3513], ["H", 0.1667, 0.1667, 0.3513], ["H", 0.3333, 0.5, 0.3513], ["H", 0.5, 0.8333, 0.3513], ["H", 0.6667, 0.6667, 0.3513], ["H", 0.6667, 0.1667, 0.3513], ["H", 0.8333, 0.5, 0.3513], ["H", 0.0, 0.8333, 0.3513], ["H", 1.0, 0.3333, 0.3513], ["Ga", 0.0065, 0.499, 0.0007], ["Ga", 0.1724, 0.8326, 0.9987], ["Ga", 0.001, 0.0001, 0.9982], ["Ga", 0.1677, 0.3322, 0.9986], ["Ga", 0.3356, 0.6658, 0.0089], ["Ga", 0.3343, 0.1621, 0.0005], ["Ga", 0.5037, 0.4992, 0.0003], ["Ga", 0.6741, 0.8275, 0.9996], ["Ga", 0.5024, 0.996, 0.9994], ["Ga", 0.6632, 0.3289, 0.9992], ["Ga", 0.8405, 0.6598, 0.9985], ["Ga", 0.8329, 0.1716, 0.9992], ["N", 0.1695, 0.6676, 0.0154], ["N", 0.3375, 0.9972, 0.0144], ["N", 0.1677, 0.166, 0.0134], ["N", 0.3345, 0.4973, 0.0143], ["N", 0.5062, 0.831, 0.0141], ["N", 0.4994, 0.3314, 0.0143], ["N", 0.6731, 0.6621, 0.0142], ["N", 0.8346, 0.0017, 0.0127], ["N", 0.6646, 0.1638, 0.0141], ["N", 0.8351, 0.4924, 0.0139], ["N", 0.0027, 0.8327, 0.0125], ["N", 0.0043, 0.3321, 0.0145], ["Ga", 0.1649, 0.6671, 0.0582], ["Ga", 0.3339, 0.9996, 0.0568], ["Ga", 0.1665, 0.1662, 0.0564], ["Ga", 0.3332, 0.497, 0.0578], ["Ga", 0.5032, 0.8357, 0.0578], ["Ga", 0.5003, 0.3327, 0.0569], ["Ga", 0.6681, 0.666, 0.0567], ["Ga", 0.8343, 0.001, 0.0561], ["Ga", 0.6668, 0.1669, 0.0567], ["Ga", 0.8329, 0.4989, 0.0566], ["Ga", 1.0, 0.8334, 0.0559], ["Ga", 0.0005, 0.3329, 0.0568], ["N", 0.0, 0.5, 0.071], ["N", 0.1667, 0.8333, 0.071], ["N", 0.0, 0.0, 0.071], ["N", 0.1667, 0.3333, 0.071], ["N", 0.3333, 0.6667, 0.071], ["N", 0.3333, 0.1667, 0.071], ["N", 0.5, 0.5, 0.071], ["N", 0.6667, 0.8333, 0.071], ["N", 0.5, 0.0, 0.071], ["N", 0.6667, 0.3333, 0.071], ["N", 0.8333, 0.6667, 0.071], ["N", 0.8333, 0.1667, 0.071], ["Ga", 0.0, 0.5, 0.114], ["Ga", 0.1667, 0.8333, 0.114], ["Ga", 0.0, 0.0, 0.114], ["Ga", 0.1667, 0.3333, 0.114], ["Ga", 0.3333, 0.6667, 0.114], ["Ga", 0.3333, 0.1667, 0.114], ["Ga", 0.5, 0.5, 0.114], ["Ga", 0.6667, 0.8333, 0.114], ["Ga", 0.5, 0.0, 0.114], ["Ga", 0.6667, 0.3333, 0.114], ["Ga", 0.8333, 0.6667, 0.114], ["Ga", 0.8333, 0.1667, 0.114], ["N", 0.1667, 0.6667, 0.128], ["N", 0.3333, 1.0, 0.128], ["N", 0.1667, 0.1667, 0.128], ["N", 0.3333, 0.5, 0.128], ["N", 0.5, 0.8333, 0.128], ["N", 0.5, 0.3333, 0.128], ["N", 0.6667, 0.6667, 0.128], ["N", 0.8333, 1.0, 0.128], ["N", 0.6667, 0.1667, 0.128], ["N", 0.8333, 0.5, 0.128], ["N", 0.0, 0.8333, 0.128], ["N", 1.0, 0.3333, 0.128], ["Ga", 0.1667, 0.6667, 0.171], ["Ga", 0.3333, 1.0, 0.171], ["Ga", 0.1667, 0.1667, 0.171], ["Ga", 0.3333, 0.5, 0.171], ["Ga", 0.5, 0.8333, 0.171], ["Ga", 0.5, 0.3333, 0.171], ["Ga", 0.6667, 0.6667, 0.171], ["Ga", 0.8333, 1.0, 0.171], ["Ga", 0.6667, 0.1667, 0.171], ["Ga", 0.8333, 0.5, 0.171], ["Ga", 0.0, 0.8333, 0.171], ["Ga", 1.0, 0.3333, 0.171], ["N", 0.0, 0.5, 0.185], ["N", 0.1667, 0.8333, 0.185], ["N", 0.0, 0.0, 0.185], ["N", 0.1667, 0.3333, 0.185], ["N", 0.3333, 0.6667, 0.185], ["N", 0.3333, 0.1667, 0.185], ["N", 0.5, 0.5, 0.185], ["N", 0.6667, 0.8333, 0.185], ["N", 0.5, 0.0, 0.185], ["N", 0.6667, 0.3333, 0.185], ["N", 0.8333, 0.6667, 0.185], ["N", 0.8333, 0.1667, 0.185], ["Ga", 0.0, 0.5, 0.2279], ["Ga", 0.1667, 0.8333, 0.2279], ["Ga", 0.0, 0.0, 0.2279], ["Ga", 0.1667, 0.3333, 0.2279], ["Ga", 0.3333, 0.6667, 0.2279], ["Ga", 0.3333, 0.1667, 0.2279], ["Ga", 0.5, 0.5, 0.2279], ["Ga", 0.6667, 0.8333, 0.2279], ["Ga", 0.5, 0.0, 0.2279], ["Ga", 0.6667, 0.3333, 0.2279], ["Ga", 0.8333, 0.6667, 0.2279], ["Ga", 0.8333, 0.1667, 0.2279], ["N", 0.1667, 0.6667, 0.242], ["N", 0.3333, 1.0, 0.242], ["N", 0.1667, 0.1667, 0.242], ["N", 0.3333, 0.5, 0.242], ["N", 0.5, 0.8333, 0.242], ["N", 0.5, 0.3333, 0.242], ["N", 0.6667, 0.6667, 0.242], ["N", 0.8333, 1.0, 0.242], ["N", 0.6667, 0.1667, 0.242], ["N", 0.8333, 0.5, 0.242], ["N", 0.0, 0.8333, 0.242], ["N", 1.0, 0.3333, 0.242], ["H", 0.3333, 1.0, 0.2644], ["H", 0.1667, 0.1667, 0.2644], ["H", 0.3333, 0.5, 0.2644], ["H", 0.5, 0.8333, 0.2644], ["H", 0.6667, 0.6667, 0.2644], ["H", 0.6667, 0.1667, 0.2644], ["H", 0.8333, 0.5, 0.2644], ["H", 0.0, 0.8333, 0.2644], ["H", 1.0, 0.3333, 0.2644], ["O", 0.6921, 0.2519, 0.8983], ["O", 0.9673, 0.6118, 0.7896], ["O", 0.7748, 0.4092, 0.827], ["Dy", 0.381, 0.4535, 0.7433], ["Dy", 0.6245, 0.7387, 0.8088], ["Dy", 0.2248, 0.4963, 0.6824], ["O", 0.985, 0.1568, 0.7869], ["O", 0.2197, 0.3129, 0.7136], ["Dy", 0.6461, 0.4037, 0.867], ["Dy", 0.333, 0.7843, 0.8712], ["Dy", 0.4894, 0.3196, 0.681], ["O", 0.7761, 0.7162, 0.7799], ["O", 0.4946, 0.499, 0.9602], ["O", 0.0196, 0.4427, 0.8236], ["O", 0.805, 0.64, 0.6583], ["O", 0.6094, 0.119, 0.7988], ["O", 0.2605, 0.5614, 0.8571], ["O", 0.4694, 0.4922, 0.6569], ["O", 0.3155, 0.1016, 0.9061], ["Dy", 0.5927, 0.1746, 0.752], ["Dy", 0.8595, 0.9325, 0.8753], ["O", 0.2622, 0.2352, 0.7776], ["O", 0.0657, 0.5246, 0.6532], ["Dy", 0.4209, 0.9276, 0.8067], ["Dy", 0.4622, 0.579, 0.8772], ["Dy", 0.9813, 0.7872, 0.6857], ["O", 0.6684, 0.3374, 0.6585], ["O", 0.678, 0.8011, 0.96], ["O", 0.1809, 0.4633, 0.7619], ["O", 0.8416, 0.214, 0.96], ["O", 0.1788, 0.3456, 0.9574], ["Si", 0.9878, 0.6839, 0.8824], ["Dy", 0.8208, 0.2242, 0.8069], ["Dy", 0.1352, 0.9473, 0.9333], ["Dy", 0.0102, 0.2738, 0.741], ["O", 0.4259, 0.632, 0.713], ["O", 0.1179, 0.0512, 0.8206], ["O", 0.1461, 0.982, 0.7057], ["Dy", 0.8375, 0.9147, 0.7498], ["Si", 0.7014, 0.1171, 0.8848], ["Dy", 0.0953, 0.3419, 0.8672], ["O", 0.0102, 0.0175, 0.9571], ["O", 0.6704, 0.7592, 0.8976], ["O", 0.5093, 0.9996, 0.6567], ["O", 0.5854, 0.368, 0.7685], ["O", 0.3953, 0.7039, 0.9106], ["O", 0.8409, 0.5617, 0.8965], ["Dy", 0.1911, 0.5384, 0.9282], ["Si", 0.935, 0.5282, 0.8208], ["O", 0.8301, 0.2821, 0.7595], ["O", 0.9777, 0.6571, 0.8456], ["Dy", 0.4733, 0.3691, 0.8066], ["O", 0.2511, 0.7681, 0.7161], ["O", 0.7915, 0.1454, 0.8551], ["O", 0.2815, 0.9145, 0.8433], ["O", 0.451, 0.2444, 0.8459], ["Si", 0.1319, 0.1833, 0.8018], ["Dy", 0.6853, 0.6275, 0.9339], ["O", 0.0351, 0.9309, 0.7656], ["Dy", 0.5874, 0.8729, 0.9282], ["O", 0.796, 0.762, 0.7167], ["O", 0.4346, 0.166, 0.7161], ["O", 0.0062, 0.8402, 0.888], ["Dy", 0.2519, 0.0828, 0.8603], ["Dy", 0.9799, 0.1798, 0.9331], ["Dy", 0.8502, 0.4171, 0.9358], ["O", 0.5692, 0.4834, 0.716], ["O", 0.4444, 0.5421, 0.7886], ["O", 0.6528, 0.8372, 0.6571], ["Dy", 0.7053, 0.028, 0.6809], ["Dy", 0.106, 0.1346, 0.6814], ["O", 0.1617, 0.8249, 0.6568], ["O", 0.312, 0.1482, 0.6577], ["O", 0.8466, 0.6274, 0.9589], ["O", 0.0418, 0.5177, 0.9613], ["Dy", 0.5003, 0.1322, 0.9326], ["O", 0.2919, 0.729, 0.7802], ["O", 0.3819, 0.997, 0.7648], ["O", 0.9048, 0.0796, 0.7138], ["O", 0.7775, 0.0538, 0.9067], ["O", 0.1938, 0.8353, 0.9594], ["O", 0.8267, 0.8588, 0.8322], ["O", 0.1232, 0.6835, 0.896], ["O", 0.6313, 0.867, 0.7704], ["Dy", 0.4441, 0.8114, 0.741], ["O", 0.3322, 0.1494, 0.9602], ["O", 0.2689, 0.4117, 0.9004], ["O", 0.1606, 0.3198, 0.6543], ["O", 0.1952, 0.3143, 0.825], ["Dy", 0.1008, 0.6103, 0.7455], ["O", 0.8421, 0.2146, 0.6571], ["Dy", 0.26, 0.5499, 0.8068], ["Dy", 0.3529, 0.3275, 0.9324], ["Dy", 0.3378, 0.9644, 0.6862], ["O", 0.5741, 0.0064, 0.7179], ["O", 0.6451, 0.3172, 0.9583], ["Dy", 0.7503, 0.5651, 0.7467], ["O", 0.5165, 0.9817, 0.9591], ["O", 0.9682, 0.9553, 0.6559], ["O", 0.5398, 0.4503, 0.903], ["O", 0.4711, 0.781, 0.8338], ["O", 0.5763, 0.539, 0.8413], ["O", 0.0548, 0.1289, 0.8869], ["O", 0.9999, 0.3707, 0.9079], ["Dy", 0.6249, 0.6629, 0.6844], ["Dy", 0.2438, 0.0607, 0.7476], ["O", 0.9179, 0.5885, 0.7167], ["Dy", 0.8836, 0.4295, 0.6788], ["Dy", 0.9727, 0.8209, 0.8063], ["O", 0.5361, 0.9924, 0.8896], ["O", 0.0445, 0.437, 0.7097]]}, "structure_after_r2scan": {"lattice_angstrom": [[9.567, 5.524, 0.0], [-9.567, 5.524, 0.0], [0.0, 0.0, 45.575]], "sites_fractional": [["Ga", 0.0081, 0.5046, 0.6148], ["Ga", 0.1634, 0.8351, 0.6172], ["Ga", 0.9903, 0.9909, 0.6164], ["Ga", 0.1605, 0.3291, 0.6149], ["Ga", 0.3325, 0.6697, 0.6066], ["Ga", 0.3244, 0.1621, 0.6172], ["Ga", 0.4941, 0.5004, 0.6162], ["Ga", 0.6657, 0.8377, 0.6169], ["Ga", 0.4974, 0.0033, 0.6168], ["Ga", 0.6637, 0.3323, 0.6178], ["Ga", 0.8268, 0.6628, 0.6179], ["Ga", 0.8342, 0.1776, 0.6171], ["N", 0.1676, 0.6731, 0.6001], ["N", 0.3304, 0.0002, 0.602], ["N", 0.1594, 0.1612, 0.6018], ["N", 0.3283, 0.499, 0.6009], ["N", 0.5001, 0.8372, 0.6013], ["N", 0.4955, 0.3327, 0.6032], ["N", 0.6626, 0.6681, 0.6026], ["N", 0.83, 0.0054, 0.6027], ["N", 0.6639, 0.1684, 0.602], ["N", 0.8336, 0.4988, 0.6032], ["N", 0.9938, 0.8271, 0.6018], ["N", 0.9996, 0.3357, 0.6006], ["Ga", 0.1645, 0.6679, 0.5574], ["Ga", 0.3329, 0.0001, 0.5594], ["Ga", 0.1657, 0.1649, 0.5591], ["Ga", 0.3329, 0.4977, 0.5577], ["Ga", 0.5029, 0.8367, 0.558], ["Ga", 0.4995, 0.3324, 0.5597], ["Ga", 0.6669, 0.6672, 0.5595], ["Ga", 0.8336, 0.0016, 0.5596], ["Ga", 0.6668, 0.1675, 0.5594], ["Ga", 0.8327, 0.4998, 0.5597], ["Ga", 0.9989, 0.8322, 0.5593], ["Ga", 0.9993, 0.3329, 0.5585], ["N", 0.0, 0.5, 0.5446], ["N", 0.1667, 0.8333, 0.5446], ["N", 0.0, 0.0, 0.5446], ["N", 0.1667, 0.3333, 0.5446], ["N", 0.3333, 0.6667, 0.5446], ["N", 0.3333, 0.1667, 0.5446], ["N", 0.5, 0.5, 0.5446], ["N", 0.6667, 0.8333, 0.5446], ["N", 0.5, 0.0, 0.5446], ["N", 0.6667, 0.3333, 0.5446], ["N", 0.8333, 0.6667, 0.5446], ["N", 0.8333, 0.1667, 0.5446], ["Ga", 0.0, 0.5, 0.5017], ["Ga", 0.1667, 0.8333, 0.5017], ["Ga", 0.0, 0.0, 0.5017], ["Ga", 0.1667, 0.3333, 0.5017], ["Ga", 0.3333, 0.6667, 0.5017], ["Ga", 0.3333, 0.1667, 0.5017], ["Ga", 0.5, 0.5, 0.5017], ["Ga", 0.6667, 0.8333, 0.5017], ["Ga", 0.5, 0.0, 0.5017], ["Ga", 0.6667, 0.3333, 0.5017], ["Ga", 0.8333, 0.6667, 0.5017], ["Ga", 0.8333, 0.1667, 0.5017], ["N", 0.1667, 0.6667, 0.4876], ["N", 0.3333, 1.0, 0.4876], ["N", 0.1667, 0.1667, 0.4876], ["N", 0.3333, 0.5, 0.4876], ["N", 0.5, 0.8333, 0.4876], ["N", 0.5, 0.3333, 0.4876], ["N", 0.6667, 0.6667, 0.4876], ["N", 0.8333, 1.0, 0.4876], ["N", 0.6667, 0.1667, 0.4876], ["N", 0.8333, 0.5, 0.4876], ["N", 0.0, 0.8333, 0.4876], ["N", 1.0, 0.3333, 0.4876], ["Ga", 0.1667, 0.6667, 0.4447], ["Ga", 0.3333, 1.0, 0.4447], ["Ga", 0.1667, 0.1667, 0.4447], ["Ga", 0.3333, 0.5, 0.4447], ["Ga", 0.5, 0.8333, 0.4447], ["Ga", 0.5, 0.3333, 0.4447], ["Ga", 0.6667, 0.6667, 0.4447], ["Ga", 0.8333, 1.0, 0.4447], ["Ga", 0.6667, 0.1667, 0.4447], ["Ga", 0.8333, 0.5, 0.4447], ["Ga", 0.0, 0.8333, 0.4447], ["Ga", 1.0, 0.3333, 0.4447], ["N", 0.0, 0.5, 0.4306], ["N", 0.1667, 0.8333, 0.4306], ["N", 0.0, 0.0, 0.4306], ["N", 0.1667, 0.3333, 0.4306], ["N", 0.3333, 0.6667, 0.4306], ["N", 0.3333, 0.1667, 0.4306], ["N", 0.5, 0.5, 0.4306], ["N", 0.6667, 0.8333, 0.4306], ["N", 0.5, 0.0, 0.4306], ["N", 0.6667, 0.3333, 0.4306], ["N", 0.8333, 0.6667, 0.4306], ["N", 0.8333, 0.1667, 0.4306], ["Ga", 0.0, 0.5, 0.3877], ["Ga", 0.1667, 0.8333, 0.3877], ["Ga", 0.0, 0.0, 0.3877], ["Ga", 0.1667, 0.3333, 0.3877], ["Ga", 0.3333, 0.6667, 0.3877], ["Ga", 0.3333, 0.1667, 0.3877], ["Ga", 0.5, 0.5, 0.3877], ["Ga", 0.6667, 0.8333, 0.3877], ["Ga", 0.5, 0.0, 0.3877], ["Ga", 0.6667, 0.3333, 0.3877], ["Ga", 0.8333, 0.6667, 0.3877], ["Ga", 0.8333, 0.1667, 0.3877], ["N", 0.1667, 0.6667, 0.3736], ["N", 0.3333, 1.0, 0.3736], ["N", 0.1667, 0.1667, 0.3736], ["N", 0.3333, 0.5, 0.3736], ["N", 0.5, 0.8333, 0.3736], ["N", 0.5, 0.3333, 0.3736], ["N", 0.6667, 0.6667, 0.3736], ["N", 0.8333, 1.0, 0.3736], ["N", 0.6667, 0.1667, 0.3736], ["N", 0.8333, 0.5, 0.3736], ["N", 0.0, 0.8333, 0.3736], ["N", 1.0, 0.3333, 0.3736], ["H", 0.3333, 1.0, 0.3513], ["H", 0.1667, 0.1667, 0.3513], ["H", 0.3333, 0.5, 0.3513], ["H", 0.5, 0.8333, 0.3513], ["H", 0.6667, 0.6667, 0.3513], ["H", 0.6667, 0.1667, 0.3513], ["H", 0.8333, 0.5, 0.3513], ["H", 0.0, 0.8333, 0.3513], ["H", 1.0, 0.3333, 0.3513], ["Ga", 0.0062, 0.5008, 0.0004], ["Ga", 0.1726, 0.8351, 0.9984], ["Ga", 0.0011, 0.0034, 0.9978], ["Ga", 0.1678, 0.3348, 0.9985], ["Ga", 0.3357, 0.6679, 0.0087], ["Ga", 0.3344, 0.1645, 0.0004], ["Ga", 0.5038, 0.5011, 0.0002], ["Ga", 0.6738, 0.8296, 0.9993], ["Ga", 0.5026, 0.9987, 0.9992], ["Ga", 0.6632, 0.3311, 0.9991], ["Ga", 0.8404, 0.6619, 0.9982], ["Ga", 0.8329, 0.1739, 0.9988], ["N", 0.1695, 0.6696, 0.0152], ["N", 0.3378, 0.9995, 0.0143], ["N", 0.168, 0.1684, 0.0133], ["N", 0.3349, 0.4995, 0.0142], ["N", 0.5064, 0.8335, 0.0138], ["N", 0.4997, 0.3334, 0.0143], ["N", 0.6733, 0.6643, 0.014], ["N", 0.8347, 0.0037, 0.0125], ["N", 0.6651, 0.1662, 0.014], ["N", 0.8353, 0.4946, 0.0137], ["N", 0.0029, 0.8354, 0.0123], ["N", 0.0044, 0.3341, 0.0144], ["Ga", 0.1647, 0.6673, 0.058], ["Ga", 0.3339, 0.9999, 0.0566], ["Ga", 0.1664, 0.1666, 0.0562], ["Ga", 0.3331, 0.4972, 0.0577], ["Ga", 0.5034, 0.8362, 0.0576], ["Ga", 0.5003, 0.3329, 0.0568], ["Ga", 0.6682, 0.6663, 0.0565], ["Ga", 0.8344, 0.0014, 0.0559], ["Ga", 0.6668, 0.1672, 0.0565], ["Ga", 0.8328, 0.4991, 0.0564], ["Ga", 1.0, 0.8338, 0.0557], ["Ga", 0.0005, 0.333, 0.0567], ["N", 0.0, 0.5, 0.071], ["N", 0.1667, 0.8333, 0.071], ["N", 0.0, 0.0, 0.071], ["N", 0.1667, 0.3333, 0.071], ["N", 0.3333, 0.6667, 0.071], ["N", 0.3333, 0.1667, 0.071], ["N", 0.5, 0.5, 0.071], ["N", 0.6667, 0.8333, 0.071], ["N", 0.5, 0.0, 0.071], ["N", 0.6667, 0.3333, 0.071], ["N", 0.8333, 0.6667, 0.071], ["N", 0.8333, 0.1667, 0.071], ["Ga", 0.0, 0.5, 0.114], ["Ga", 0.1667, 0.8333, 0.114], ["Ga", 0.0, 0.0, 0.114], ["Ga", 0.1667, 0.3333, 0.114], ["Ga", 0.3333, 0.6667, 0.114], ["Ga", 0.3333, 0.1667, 0.114], ["Ga", 0.5, 0.5, 0.114], ["Ga", 0.6667, 0.8333, 0.114], ["Ga", 0.5, 0.0, 0.114], ["Ga", 0.6667, 0.3333, 0.114], ["Ga", 0.8333, 0.6667, 0.114], ["Ga", 0.8333, 0.1667, 0.114], ["N", 0.1667, 0.6667, 0.128], ["N", 0.3333, 1.0, 0.128], ["N", 0.1667, 0.1667, 0.128], ["N", 0.3333, 0.5, 0.128], ["N", 0.5, 0.8333, 0.128], ["N", 0.5, 0.3333, 0.128], ["N", 0.6667, 0.6667, 0.128], ["N", 0.8333, 1.0, 0.128], ["N", 0.6667, 0.1667, 0.128], ["N", 0.8333, 0.5, 0.128], ["N", 0.0, 0.8333, 0.128], ["N", 1.0, 0.3333, 0.128], ["Ga", 0.1667, 0.6667, 0.171], ["Ga", 0.3333, 1.0, 0.171], ["Ga", 0.1667, 0.1667, 0.171], ["Ga", 0.3333, 0.5, 0.171], ["Ga", 0.5, 0.8333, 0.171], ["Ga", 0.5, 0.3333, 0.171], ["Ga", 0.6667, 0.6667, 0.171], ["Ga", 0.8333, 1.0, 0.171], ["Ga", 0.6667, 0.1667, 0.171], ["Ga", 0.8333, 0.5, 0.171], ["Ga", 0.0, 0.8333, 0.171], ["Ga", 1.0, 0.3333, 0.171], ["N", 0.0, 0.5, 0.185], ["N", 0.1667, 0.8333, 0.185], ["N", 0.0, 0.0, 0.185], ["N", 0.1667, 0.3333, 0.185], ["N", 0.3333, 0.6667, 0.185], ["N", 0.3333, 0.1667, 0.185], ["N", 0.5, 0.5, 0.185], ["N", 0.6667, 0.8333, 0.185], ["N", 0.5, 0.0, 0.185], ["N", 0.6667, 0.3333, 0.185], ["N", 0.8333, 0.6667, 0.185], ["N", 0.8333, 0.1667, 0.185], ["Ga", 0.0, 0.5, 0.2279], ["Ga", 0.1667, 0.8333, 0.2279], ["Ga", 0.0, 0.0, 0.2279], ["Ga", 0.1667, 0.3333, 0.2279], ["Ga", 0.3333, 0.6667, 0.2279], ["Ga", 0.3333, 0.1667, 0.2279], ["Ga", 0.5, 0.5, 0.2279], ["Ga", 0.6667, 0.8333, 0.2279], ["Ga", 0.5, 0.0, 0.2279], ["Ga", 0.6667, 0.3333, 0.2279], ["Ga", 0.8333, 0.6667, 0.2279], ["Ga", 0.8333, 0.1667, 0.2279], ["N", 0.1667, 0.6667, 0.242], ["N", 0.3333, 1.0, 0.242], ["N", 0.1667, 0.1667, 0.242], ["N", 0.3333, 0.5, 0.242], ["N", 0.5, 0.8333, 0.242], ["N", 0.5, 0.3333, 0.242], ["N", 0.6667, 0.6667, 0.242], ["N", 0.8333, 1.0, 0.242], ["N", 0.6667, 0.1667, 0.242], ["N", 0.8333, 0.5, 0.242], ["N", 0.0, 0.8333, 0.242], ["N", 1.0, 0.3333, 0.242], ["H", 0.3333, 1.0, 0.2644], ["H", 0.1667, 0.1667, 0.2644], ["H", 0.3333, 0.5, 0.2644], ["H", 0.5, 0.8333, 0.2644], ["H", 0.6667, 0.6667, 0.2644], ["H", 0.6667, 0.1667, 0.2644], ["H", 0.8333, 0.5, 0.2644], ["H", 0.0, 0.8333, 0.2644], ["H", 1.0, 0.3333, 0.2644], ["O", 0.6886, 0.2602, 0.8982], ["O", 0.9662, 0.6282, 0.7899], ["O", 0.774, 0.4221, 0.8264], ["Dy", 0.3797, 0.4617, 0.7435], ["Dy", 0.6199, 0.7517, 0.8081], ["Dy", 0.2175, 0.4986, 0.6835], ["O", 0.9823, 0.1851, 0.7904], ["O", 0.2124, 0.3186, 0.7143], ["Dy", 0.6416, 0.413, 0.8664], ["Dy", 0.3307, 0.796, 0.8714], ["Dy", 0.4827, 0.3255, 0.6803], ["O", 0.7725, 0.7269, 0.7794], ["O", 0.4941, 0.5019, 0.9601], ["O", 0.0215, 0.4607, 0.8237], ["O", 0.8021, 0.6434, 0.6582], ["O", 0.604, 0.1186, 0.7973], ["O", 0.2567, 0.5737, 0.8583], ["O", 0.4674, 0.4983, 0.6562], ["O", 0.3132, 0.1086, 0.9062], ["Dy", 0.5798, 0.1828, 0.7524], ["Dy", 0.8584, 0.9401, 0.8754], ["O", 0.2504, 0.2527, 0.777], ["O", 0.0577, 0.5269, 0.6539], ["Dy", 0.4062, 0.9404, 0.8068], ["Dy", 0.4581, 0.5869, 0.8779], ["Dy", 0.9797, 0.7903, 0.686], ["O", 0.662, 0.3385, 0.6587], ["O", 0.6749, 0.8044, 0.9597], ["O", 0.179, 0.4799, 0.7616], ["O", 0.8405, 0.2161, 0.9597], ["O", 0.1786, 0.3518, 0.9573], ["Si", 0.9833, 0.6932, 0.8829], ["Dy", 0.8146, 0.242, 0.807], ["Dy", 0.1345, 0.9527, 0.9331], ["Dy", 0.0052, 0.2827, 0.7427], ["O", 0.4211, 0.6378, 0.7122], ["O", 0.1123, 0.0663, 0.8207], ["O", 0.1383, 0.9892, 0.7055], ["Dy", 0.8279, 0.9183, 0.7482], ["Si", 0.6998, 0.127, 0.8844], ["Dy", 0.0927, 0.3531, 0.8667], ["O", 0.0112, 0.0254, 0.9567], ["O", 0.6678, 0.7666, 0.8974], ["O", 0.5019, 0.0026, 0.6568], ["O", 0.5679, 0.3762, 0.7686], ["O", 0.3945, 0.7145, 0.9106], ["O", 0.8367, 0.5686, 0.8966], ["Dy", 0.188, 0.5481, 0.9272], ["Si", 0.9348, 0.5443, 0.8211], ["O", 0.8224, 0.2966, 0.7586], ["O", 0.974, 0.6702, 0.8462], ["Dy", 0.4577, 0.38, 0.8074], ["O", 0.2421, 0.7751, 0.7165], ["O", 0.7882, 0.16, 0.8544], ["O", 0.2727, 0.9254, 0.8442], ["O", 0.4472, 0.2535, 0.8457], ["Si", 0.1284, 0.2016, 0.803], ["Dy", 0.6825, 0.6328, 0.9337], ["O", 0.0267, 0.9541, 0.7658], ["Dy", 0.5888, 0.882, 0.9278], ["O", 0.7923, 0.7651, 0.7162], ["O", 0.4268, 0.1759, 0.7159], ["O", 0.9988, 0.8476, 0.8892], ["Dy", 0.2467, 0.0961, 0.8607], ["Dy", 0.982, 0.1894, 0.9324], ["Dy", 0.8477, 0.4256, 0.9354], ["O", 0.5649, 0.4902, 0.7155], ["O", 0.4402, 0.5576, 0.7882], ["O", 0.6493, 0.8446, 0.6572], ["Dy", 0.6938, 0.0326, 0.6812], ["Dy", 0.0923, 0.1379, 0.682], ["O", 0.1602, 0.8314, 0.657], ["O", 0.307, 0.1516, 0.6577], ["O", 0.844, 0.6306, 0.9585], ["O", 0.0387, 0.5209, 0.9611], ["Dy", 0.4992, 0.1386, 0.9324], ["O", 0.2869, 0.7452, 0.7796], ["O", 0.3654, 0.02, 0.7669], ["O", 0.8991, 0.0895, 0.7137], ["O", 0.7777, 0.0634, 0.9058], ["O", 0.1925, 0.839, 0.9591], ["O", 0.8205, 0.8679, 0.8321], ["O", 0.1202, 0.6947, 0.8963], ["O", 0.6251, 0.8687, 0.7683], ["Dy", 0.4355, 0.8121, 0.7407], ["O", 0.3316, 0.154, 0.9601], ["O", 0.2642, 0.4186, 0.9005], ["O", 0.1585, 0.3252, 0.6547], ["O", 0.2083, 0.3338, 0.8261], ["Dy", 0.0933, 0.6176, 0.7461], ["O", 0.8364, 0.2159, 0.6571], ["Dy", 0.2609, 0.5701, 0.8073], ["Dy", 0.3497, 0.3328, 0.9322], ["Dy", 0.3337, 0.9724, 0.6873], ["O", 0.556, 0.0108, 0.7179], ["O", 0.6443, 0.3215, 0.9583], ["Dy", 0.743, 0.5703, 0.7469], ["O", 0.5153, 0.9875, 0.9588], ["O", 0.9646, 0.9571, 0.6558], ["O", 0.535, 0.4573, 0.9027], ["O", 0.456, 0.7871, 0.8316], ["O", 0.5697, 0.5481, 0.8411], ["O", 0.0546, 0.1395, 0.886], ["O", 0.9972, 0.3797, 0.9075], ["Dy", 0.6222, 0.6677, 0.6838], ["Dy", 0.2352, 0.0828, 0.7469], ["O", 0.9107, 0.5926, 0.7169], ["Dy", 0.8766, 0.4335, 0.6798], ["Dy", 0.9676, 0.8362, 0.8057], ["O", 0.5352, 1.0, 0.889], ["O", 0.0369, 0.4406, 0.7103]]}, "definitions": "The barrier for holes is the channel's valence edge less the insulator's, and that for electrons is the insulator's conduction edge less the channel's. By our own rule, the glass's valence edge passes over one filled level for every 20 anions, which in oxides usually puts it 0.2 to 0.7 eV under the highest, and with nitrogen can put it further. Its conduction edge passes over up to as many empty levels that are spread over fewer than ten atoms.", "run_times": ["r²SCAN and HSE06 on the channel's crystal in our DFT code (4 atoms): 11 s on 16 vCPUs (Intel Xeon).", "melt, quench and vibrations of the glass with PET-MAD, 6 runs (102 atoms): 1,871 to 2,344 s each on 4 vCPUs (AMD EPYC, Intel Xeon).", "r²SCAN relaxation of the glass in our DFT code, 6 runs (102 atoms): 235 to 372 s each on 16 vCPUs (AMD EPYC, Intel Xeon).", "levels of the glass in our DFT code, once with HSE06 and twice with dielectric-dependent PBE0, 6 runs (102 atoms): 291 to 630 s each on 16 vCPUs (AMD EPYC, Intel Xeon).", "melt and quench of the insulator on the channel with PET-MAD, 10 runs (279 atoms): 554 to 1,797 s each on 16 vCPUs (AMD EPYC, Intel Xeon).", "r²SCAN relaxation of the stack in our DFT code, 10 runs (369 atoms): 335 to 1,043 s each on 16 vCPUs (Intel Xeon)."]}